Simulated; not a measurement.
{"formula": "TlGaUCl6", "space_group": "P-31c", "property": "magnetic ordering temperature, exchange couplings and magnons", "method": {"name": "r²SCAN+U (U = 1 eV on uranium) fit to collinear orders' energies, with a classical Monte Carlo", "program": "The DFT code and UppASD 6.0.2", "known_error": "Our tests had too few crystals with such spins to give its error."}, "notes": ["These values belong to the calculated collinear order, which may well not be the real one, and another order would have others.", "The couplings are from the energies of collinear orders, with the relaxed crystal held. 9 runs were made, in cells of up to 36 atoms. The k-meshes have 9 to 18 points.", "The remaining notes are on the crystal's structure and ground state.", "The ground state's moments on uranium are the spins alone, without the orbital moments that spin–orbit coupling brings. The real moments on uranium, and their order, may be quite different, or they may vanish.", "In our tests on UO₂, CeO₂ and CeF₃, the gap in r²SCAN+U was about 1 to 3 eV too narrow (against the measured gaps in Chen and Kaltsoyannis, J. Phys. Chem. C 126, 11426, 2022; Lukens et al., Chemical Science, 2023; and Itoh et al., Journal of Luminescence, 2009).", "With spin–orbit coupling a gap in r²SCAN+U is usually too narrow, so it needn't be nearer the real one than the gap without.", "r²SCAN+U can choose the wrong magnetic order, or give one to a crystal that really has none."], "caution": "Some of these results are doubtful; see the notes after them.", "structure": {"cell": {"a": 7.46, "c": 12.837}, "sites": [["Tl", "2b", 0, 0, 0], ["Ga", "2c", "1/3", "2/3", 0.25], ["U", "2d", "2/3", "1/3", 0.25], ["Cl", "12i", 0.0356, 0.384, 0.6324]], "relaxed_in": "r²SCAN+U (U = 1 eV on uranium)", "starting_structure": "a calculated one from the Alexandria database"}, "values": {"curie_temperature_K": null}, "ground_state": {"method": "r²SCAN+U", "program": "dft", "energy_above_hull_meV_per_atom": 122, "magnetic_order": "ferromagnetic", "kind_of_order_is_decided_in_this_method": false}, "notes_on_the_results": {"notes": ["The fit is too poor for any of the figures below to be given as a value. Such a misfit comes from couplings of more than two spins, from orbitals that are filled differently in different orders, or from longer couplings than could be fitted.", "They are fitted to E = −Σ J e·e over pairs of unit vectors, so a positive J favours parallel spins. There are 2 couplings, out to 7.7 Å, which take in those of longer bonds. Of the couplings, 1 is too small to tell from none, and taken as none. The fit misses the energies by 0.02 meV per spin, where those energies span 0.08 meV per spin. The spins are U 2.0 μB, by the orders' net moments. Spin–orbit coupling is left out, and the functional describes the f moments of U badly, so what follows may be far from the truth.", "No coupling reaches 0.01 meV, so its spins are as good as free, and there are no values.", "The remaining notes are on the crystal's structure and ground state.", "The magnetic order is undecided, since the lowest states are too close to rank with confidence. The spins lie 7.5 Å or more apart and hardly couple, so they would be paramagnetic at all but the lowest temperatures.", "The gap depends on the order: in r²SCAN+U and on the same k-points, another state, with opposed spins and no net moment, has a gap that is 0.13 eV wider."]}, "run_times": {"this_property": ["r²SCAN+U single point, 2 runs (18 atoms, 18 k-points, spin-polarised): 53 to 93 s each on 4 vCPUs (Intel Xeon).", "r²SCAN+U single point, 7 runs (36 atoms, spin-polarised): from 45 s (12 k-points) to 99 s (9 k-points) on 16 vCPUs, summing to 8.8 min.", "Together these used 2.5 vCPU-hours."]}}